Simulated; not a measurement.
{"formula": "K2LaYTe4", "space_group": "P2/m", "property": "effective masses", "method": {"name": "r²SCAN+rVV10 without spin–orbit coupling or phonons, as the bare bands' conductivity masses, averaged over each edge's carriers at 300 K", "program": "The DFT code and BoltzTraP2 26.3.1", "known_error": "In our tests against HSE06 with spin–orbit coupling, r²SCAN's mean masses were 8% off for the electrons of 12 semiconductors and 13% off for the holes of nine, which were mostly too light."}, "notes": ["A carrier's mass is the harmonic mean over directions.", "The distance to the next band is the least at one k-point, among the states within 0.1 eV of the edge.", "Spin–orbit coupling on its heavy atoms can change the masses markedly.", "Coordinates of k are in the reciprocal axes of the conventional cell.", "The remaining notes are on the crystal's structure and ground state.", "The gap in r²SCAN+rVV10 is typically 20 to 30% too narrow, by our tests.", "With spin–orbit coupling a gap in r²SCAN+rVV10 is usually too narrow, so it needn't be nearer the real one than the gap without."], "values": {"electron_mass_mₑ": 0.59, "electron_masses_by_direction_mₑ": {"at 4° from a": 0.51, "along b": 0.53, "at 4° from the normal to the ab plane": 0.81}, "electron_density_of_states_mass_mₑ": 0.9, "effective_density_of_conduction_states_at_300_K_per_cm3": 2.1e+19, "conduction_bottom_at": "zone-boundary point k = (0.5, 0.5, −0.5)", "distance_to_the_next_conduction_band_eV": 0.05, "hole_mass_mₑ": 0.66, "hole_masses_by_direction_mₑ": {"along a": 0.46, "along b": 0.51, "normal to the ab plane": 2.3}, "hole_density_of_states_mass_mₑ": 1.0, "effective_density_of_valence_states_at_300_K_per_cm3": 2.6e+19, "valence_top_at": "Γ", "distance_to_the_next_valence_band_eV": 0.0}, "structure": {"cell": {"a": 7.929, "b": 4.573, "c": 8.515, "beta": 108.04}, "sites": [["K", "1a", 0, 0, 0], ["K", "1e", 0.5, 0.5, 0], ["La", "1f", 0, 0.5, 0.5], ["Y", "1g", 0.5, 0, 0.5], ["Te", "2m", 0.2498, 0, 0.7185], ["Te", "2n", 0.2718, 0.5, 0.2864]], "relaxed_in": "r²SCAN+rVV10", "starting_structure": "a calculated one from the Alexandria database"}, "ground_state": {"method": "r²SCAN+rVV10", "program": "dft", "energy_above_hull_meV_per_atom": 7, "magnetic_order": "none"}, "run_times": {"this_property": ["r²SCAN+rVV10 single point with band energies, 5 runs (8 atoms, 32 k-points): from 6 s (bands at 63 k-points) to 18 s (bands at 320 k-points) on 16 vCPUs (AMD EPYC), summing to 63 s.", "r²SCAN+rVV10 single point with band energies (8 atoms, 32 k-points, bands at 54 k-points): 12 s on 4 vCPUs (AMD EPYC).", "BoltzTraP2, band interpolation and Boltzmann transport (8 atoms, 5 bands, 632 irreducible k-points): 32 s on 4 vCPUs (AMD EPYC).", "Together these used 20 vCPU-minutes."]}}